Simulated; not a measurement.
{"formula": "EuMg2Sb2", "space_group": "P-3m1", "property": "relaxed structure and ground state", "method": {"name": "r²SCANh", "program": "our DFT code", "in_general": "The crystal is relaxed with density functional theory in our DFT code, a plane-wave PAW code, using r²SCANh, a hybrid of r²SCAN with a tenth of exact exchange, with spin. DFT starts from a learned potential's guess (PET-MAD or PET-OMat) where that lies near the starting structure, and from the starting structure too where the guess goes far. A few collinear magnetic orders are tried wherever a moment survives, and the relaxation keeps the starting symmetry unless such an order lowers it. All this is at 0 K, for perfectly ordered crystals, without zero-point energy, spin–orbit coupling, a Hubbard U or long-range dispersion forces. Here r²SCAN relaxes each crystal first and searches its magnetic orders. r²SCANh then relaxes it again on a coarser k-mesh, and its energy is corrected to the usual mesh by the change that r²SCAN shows between the two. That leaves an error of about 2 meV per atom in an insulator, and up to 20 in a metal. Where both functionals give a crystal no moments and a gap of over 0.15 eV, and r²SCAN shows that the coarser mesh displaces its structure, that is corrected in the same way.", "caveats": ["With divalent europium a hybrid's gap can depend on the code. In HSE06, on the same structures of 18 such crystals, VASP's gap was 6 to about 75% narrower than that of our DFT code, with a median of 13%. The difference was mostly about 0.2 eV, so it matters most in narrow gaps. Our DFT code is probably nearer to HSE06's own result, since its all-electron and PAW gaps agreed within 3% in three such crystals, though no independent code has confirmed that."]}, "notes": ["Eu's 4f electrons are in the valence. Functionals often place such levels poorly, and we haven't tested r²SCANh on them."], "values": {"volume_Å3_per_atom": 29.66, "density_g_per_cm3": 4.97, "formation_energy_eV_per_atom": -0.963, "band_gap_eV": 1.04, "least_direct_gap_eV": 1.3, "magnetic_order": "antiferromagnetic", "net_spin_moment_μB_per_formula_unit": 0.0, "largest_atomic_spin_moment_μB": 6.96}, "structure": {"cell": {"a": 4.7, "c": 7.753}, "sites": [["Eu", "1a", 0, 0, 0], ["Mg", "2d", "1/3", "2/3", 0.3708], ["Sb", "2d", "1/3", "2/3", 0.7454]], "relaxed_in": "r²SCANh", "starting_structure": "a measured one from the Crystallography Open Database", "before_relaxation": {"space_group": "P-3m1", "cell": {"a": 4.695, "c": 7.724}, "sites": [["Eu", "1a", 0, 0, 0], ["Mg", "2d", "1/3", "2/3", 0.3692], ["Sb", "2d", "1/3", "2/3", 0.7471]]}}, "measured": ["Measured at an unlisted temperature: a = 4.695 Å and c = 7.724 Å (Zeitschrift für Naturforschung B 57, 1270, 2002; COD 7222675). The relaxed volume is 0.6% larger. In the measured cell, the relaxed fractional coordinates put every atom within 0.02 Å of its measured place."], "notes_on_the_results": {"notes": ["Relaxed EuMg₂Sb₂: space group P-3m1, 5 atoms in the primitive cell, 29.66 Å³ per atom, 4.97 g/cm³", "Neighbours: Eu has 6 Sb at 3.36 Å and 6 Mg at 3.95 Å. Mg has 4 Sb (3 at 2.86 and 1 at 2.90 Å), 3 Mg at 3.37 Å and 3 Eu at 3.95 Å. Sb has 4 Mg (3 at 2.86 and 1 at 2.90 Å) and 3 Eu at 3.36 Å.", "Formation energy: −0.963 eV per atom, from distorted bcc Eu (space group Cmme, antiferromagnetic in the lowest state that our search found in r²SCANh), hcp Mg (space group P6_3/mmc) and rhombohedral Sb (space group R-3m).", "Magnetism: antiferromagnetic, with no net moment. Spins are parallel out to 4.70 Å, and opposed in all of the Eu–Eu pairs at 7.75 Å and in none at 8.14 Å. The spins form alternating (001) layers, 7.8 Å apart. The moments within atomic spheres, whose radii are about 0.4 of each atom's shortest bond and so grow with it, are Eu ±6.96 μB. r²SCAN searched the magnetic orders from four collinear starts, and its best with opposed spins was then relaxed in r²SCANh, as were parallel spins. In r²SCANh it lies 1.3 meV per Eu below them. In r²SCAN itself, the best order with opposed spins lies 0.8 meV per Eu below parallel spins. The parallel state has little or no gap there.", "r²SCAN had relaxed the crystal to 29.52 Å³ per atom.", "Band gap (r²SCANh): 1.04 eV, indirect. The least direct gap is 1.30 eV. That is in the zone of the magnetic cell, which is twice as large as the crystal's primitive cell and folds its bands. On this structure r²SCAN's gap is 0.20 eV, and its least direct gap is 0.32 eV."]}, "run_times": {"this_calculation": ["Our DFT code, r²SCAN single point, 10 runs (spin-polarised): from 5 s (5 atoms, 75 k-points) to 20 s (5 atoms, 756 k-points) on 4 vCPUs (AMD EPYC), summing to 1.7 min.", "Our DFT code, r²SCAN single point, 3 runs (10 atoms, spin-polarised): from 6 s (144 k-points, light settings) to 48 s (432 k-points) on 16 vCPUs, summing to 64 s.", "Our DFT code, r²SCAN relaxation (5 atoms, 144 k-points, spin-polarised, 5 steps): 11 s on 4 vCPUs (AMD EPYC).", "Our DFT code, r²SCAN relaxation (5 atoms, 288 k-points, spin-polarised, 3 steps): 7 s on 16 vCPUs (AMD EPYC).", "Our DFT code, r²SCANh single point, 3 runs (spin-polarised): from 17 s to 26 s (both of those: 10 atoms, 36 k-points) on 16 vCPUs, summing to 61 s.", "Our DFT code, PBEsol+U single point, 2 runs (spin-polarised): 5 s (10 atoms, 9 k-points) and 5 s (5 atoms, 18 k-points) on 4 vCPUs (AMD EPYC).", "Our DFT code, r²SCANh single point, 2 runs (spin-polarised): 51 s (5 atoms, 72 k-points) and 70 s (10 atoms, 36 k-points) on 16 vCPUs (AMD EPYC).", "Our DFT code, r²SCANh relaxation, 2 runs (spin-polarised, 4 steps): 31 s (5 atoms, 72 k-points) and 40 s (10 atoms, 36 k-points) on 16 vCPUs (AMD EPYC).", "Our DFT code, r²SCAN single point with band energies (10 atoms, 144 k-points, bands at 69 k-points, spin-polarised): 19 s on 16 vCPUs (Intel Xeon).", "Our DFT code, r²SCAN single point with band energies (10 atoms, 144 k-points, bands at 11 k-points, spin-polarised): 16 s on 4 vCPUs (AMD EPYC).", "Together these used 1.7 vCPU-hours."]}}